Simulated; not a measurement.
{"fragment": "CH2C(O)CHC(O)CHO", "formula": "C5H4O3", "face": "Cu(111)", "about": "Part of a network of reactions for the thermal atomic layer deposition of Cu on itself. The slab was cut from the crystal at rev-vdW-DF2's lattice (a = 3.608 Å), and is 6.2 Å thick, with its lowest 50% of atoms held. In rev-vdW-DF2's tests of this slab with Cl, CO and an adatom, a finer k-mesh than the energies' moved an energy of adsorption by up to 0.02 eV (1.4%), a wider cell (where the site was the same) by 0.03 eV (2.2%), and more held layers by 0.04 eV (3.0%), where the percentages are of those energies' mean size.", "method": "Plane-wave PAW DFT. rev-vdW-DF2 made the structures and vibrations, from starts that learned potentials proposed, and r²SCAN+rVV10, optB88-vdW and RPBE are single points on those structures. optB88-vdW is close kin to rev-vdW-DF2, so their agreement shows little, and RPBE has no dispersion, so it binds large fragments too weakly. A star marks what is adsorbed. Each fragment is alone in its cell on a clean face, where a film that grows is crowded and rough. Energies are electronic, with no zero-point energy unless they say so. The slab is Cu64, with its lowest 32 atoms held, in a cell of 0.90 nm² by 22.5 Å, with a dipole correction. Its k-mesh is 2×2 shifted for structures and 4×4 shifted for energies, which are extrapolated from a Gaussian smearing of 0.2 eV. Each energy had a search for lower electronic states. rev-vdW-DF2's also tested for a magnet, and the other methods have spin only where it found one. Free molecules and solids were relaxed in rev-vdW-DF2 too, in cells and meshes of their own, and each method has one cutoff for them and the slab. Atoms count as bonded within 1.22 times the sum of their covalent radii plus 0.1 Å, and hollows of different stacking aren't told apart. Wavenumbers are with the slab held still, so by the reduced mass the stretch of a bond to one of its atoms is too low, by up to about half where that atom is much the lighter.", "search": "The learned potential PET-MAD relaxed 112 starts, which were made by docking it at random sites. It then tried 96 changes to the lowest. Another learned potential relaxed 144 more starts. DFT relaxed 5 of the proposed structures.", "known_errors": ["Against 9 binding energies of H, O and small molecules on Ru, Rh and Ir, derived from measurements, the mean absolute error was 0.33 eV (29% of the mean size) in rev-vdW-DF2, 0.49 (43%) in r²SCAN+rVV10, 0.33 (29%) in optB88-vdW and 0.29 (25%) in RPBE. In rev-vdW-DF2, all of them were too strong. RPBE's error is mostly that of NH₃ and two alkanes, which it binds too weakly or not at all. In rev-vdW-DF2, 7 differences between them of over 0.2 eV (0.61 on average) were 25% off, and 100% had the right sign. So rev-vdW-DF2 missed our pass mark (0.2 eV and 25%, with differences under 50% off and 85% right in sign). Trends between faces are barely tested. No measured case had a halogen, a precursor or a large ligand, or was on Mo or a compound.", "A random 75 early fragments were searched again, about three times as hard and from another seed. In rev-vdW-DF2 that found a state over 0.1 eV lower (3% of a mean formation energy) in 6 of them, by at most 0.8 eV. The larger ones among them had had about 50 to 65 starts on PET-MAD, where later ones have 112."], "first_starts_that_became_something_else_on_PET-MAD": {"CH3C(O)CHC(O)CO*": 1, "cyclo[C(CH2)CHC(O)CH(O)O]*": 1, "cyclo[C(O)CH2OCHC(O)CH]*": 1}, "formation_energy_eV": {"reaction": "5 CH4(g) + 3 H2O(g) → CH2C(O)CHC(O)CHO* + 11 H2(g)", "rev-vdW-DF2": 7.5, "r²SCAN+rVV10": 7.68, "optB88-vdW": 7.29, "RPBE": 10.27, "range": "2.98 eV, 36% of their mean size (0.39 eV without RPBE)", "signs": "agree"}, "in_rev-vdW-DF2": {"bonded": "C to 1 Cu (×3); O to 2 Cu; O to 1 Cu (×2)", "bonds_to_the_slab_Å": {"C1–Cu(s)": [2.24], "C4–Cu(s)": [2.16], "O5–Cu(s)": [2.1, 2.11], "C8–Cu(s)": [2.24], "O9–Cu(s)": [2.0], "O12–Cu(s)": [2.11]}, "own_bonds_Å": {"C1–C4": 1.43, "C4–O5": 1.33, "C4–C6": 1.45, "C6–C8": 1.42, "C8–O9": 1.31, "C8–C10": 1.48, "C10–O12": 1.26}, "bader_charge_e": -1.4, "bader_charges_e": {"C1": -0.19, "C4": 0.6, "O5": -1.09, "C6": -0.11, "C8": 0.61, "O9": -1.09, "C10": 0.79, "O12": -1.11}, "work_function_eV": {"clean": 5.02, "with_it": 4.71}, "d_band_centre_of_the_bonded_atoms_when_clean_eV": -2.44, "largest_move_of_a_slab_atom_Å": 0.15, "wavenumbers_cm-1": "60 75 117 139 186 206 224 252 267 294 318 370 393 534 571 634 710 756 801 835 843 900 925 981 1090 1227 1284 1307 1341 1405 1435 1463 2859 2986 3062 3092", "poses_and_their_eV_above_it_on_the_structures_mesh": [["C to 1 Cu (×3); O to 2 Cu; O to 1 Cu (×2)", 0.0], ["C to 1 Cu (×4); O to 2 Cu; O to 1 Cu (×2)", 0.03], ["C to 1 Cu (×3); O to 1 Cu (×3)", 0.16], ["C to 1 Cu (×3); O to 1 Cu (×2); O to 2 Cu", 0.2]], "structure_Å": "C1 0.00 0.00 2.04; H2 -0.92 0.57 2.23; H3 0.90 0.42 2.49; C4 -0.14 -1.42 2.01; O5 -1.31 -1.96 1.68; C6 1.04 -2.25 2.20; H7 1.93 -1.74 2.57; C8 1.12 -3.67 2.09; O9 0.11 -4.44 1.75; C10 2.44 -4.27 2.34; H11 3.21 -3.60 2.77; O12 2.70 -5.49 2.17; Cu(s) 0.48 -0.83 0.02; Cu(s) -0.99 -3.25 0.05; Cu(s) -2.22 -0.98 0.05; Cu(s) 1.76 -3.07 0.03; Cu(s) 0.36 -5.44 0.04; Cu(s) 2.98 -5.42 0.08"}, "doubts": ["Some of these results are doubtful; see the notes after them."], "notes_on_the_results": {"doubts": ["In DFT 1 of its 5 starts didn't stay whole, and the lowest of those became cyclo[C(CH2)CHC(O)CH(O)O]*, so this minimum may be a high and short-lived one, whose energy is no guide to how strongly the face binds it."]}, "run_times": ["a search for a fragment's poses with the learned potential PET-MAD (76 atoms): 594 s on 16 vCPUs (AMD EPYC).", "relaxations with a learned potential, and not DFT (76 atoms): 24 s on one shared H100.", "rev-vdW-DF2 relaxation of a slab, 6 runs (64 to 76 atoms): 33 to 421 s each on 16 vCPUs (AMD EPYC, Intel Xeon).", "rev-vdW-DF2 single point on a slab, with a search for lower electronic states, 4 runs (64 to 76 atoms): 61 to 1,105 s each on 16 vCPUs (AMD EPYC, Intel Xeon).", "r²SCAN+rVV10 single point on a slab, with a search for lower electronic states, 2 runs (64 to 76 atoms): 156 to 297 s each on 16 vCPUs (AMD EPYC).", "optB88-vdW single point on a slab, with a search for lower electronic states, 2 runs (64 to 76 atoms): 51 to 166 s each on 16 vCPUs (AMD EPYC, Intel Xeon).", "RPBE single point on a slab, with a search for lower electronic states, 2 runs (64 to 76 atoms): 42 to 82 s each on 16 vCPUs (AMD EPYC).", "rev-vdW-DF2 force constants of an adsorbate by finite differences in the DFT code, 2 runs (76 atoms): 538 to 603 s each on 16 vCPUs (AMD EPYC)."]}